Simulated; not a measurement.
{"material": "Sr₀.₅Pb₀.₅Hf₀.₅Ge₀.₅O₃/BaGeO₃ on Sr₀.₅Pb₀.₅Hf₀.₅Ge₀.₅O₃(001)", "family": "junctions of perovskite oxides", "design": {"substrate": "Sr0.5Pb0.5Hf0.5Ge0.5O3", "face": "001", "first": "Sr0.5Pb0.5Hf0.5Ge0.5O3", "second": "BaGeO3"}, "method": "PAW at 520 eV. Each layer is relaxed in r²SCAN as a strained bulk crystal. Its band edges are those of a dielectric-dependent hybrid, which is PBE0 with its share of exact exchange set once to the inverse of the layer's electronic permittivity in r²SCAN. r²SCAN adds the shifts from a finer k-mesh and from spin–orbit coupling. The potentials at the atoms of an r²SCAN superlattice line up the two layers, whose middles are held while the interfaces relax, and the barriers are the mean of its two interfaces'.", "check_against_measurements": {"summary": "The barrier for holes was compared with five measured junctions (Schafranek et al., 2011; Treske et al., 2015; Baniecki et al., 2017; Kim et al., 2019; Hoffmann et al., 2026), which are too few for a verdict. Two of the five are photoemission values that their authors think 0.3 and 0.4 eV too small, and two more junctions were left out since laboratories disagree. Its mean error was 0.58 eV in a value, more than the measured values' mean size of 0.34 eV, and 0.43 eV in a change between two junctions, which beats predicting no change (0.73 eV) only through one of the five. Two barriers calculated as 1.1 eV were measured as 0.16 and 0.30 eV, and one calculated as −0.54 eV as 0.15 eV. HSE06, which hadn't been chosen beforehand, did better on the same five, with 0.37 eV in a value and 0.16 eV in a change. The barrier for electrons did worse than predicting no change, with a mean error of 1.2 eV on six junctions, whose values were derived from valence offsets and gaps, or from tunnelling fits that their authors call underestimates (Kim et al., 2017 and 2019; Cho et al., 2021). Alloys and the gaps are unchecked.", "properties": {"barrier for holes": {"bar": "missed, with too few cases, an error in a change of 0.43 eV, against a bar of 0.35 and 0.73 for predicting no change, and an error in a value of 0.58 eV, against a bar of 0.17", "least_change_taken_as_resolved": "0.75 eV"}}, "failed": {"barrier for electrons": "an error in a change of 0.83 eV, against a bar of 0.13 and 0.27 for predicting no change"}}, "no_result": "A layer has next to no gap in r²SCAN, so it has no permittivity to set the hybrid by.", "run_times": ["r²SCAN relaxation of a strained layer in the DFT code, 4 runs (20 atoms): 19 to 106 s each on 16 vCPUs (AMD EPYC, Intel Xeon).", "r²SCAN bands and permittivity of a strained layer in the DFT code (20 atoms): 180 s on 16 vCPUs (Intel Xeon).", "r²SCAN bands and permittivity of a strained layer in the DFT code, with no result: 8 s on 16 vCPUs (AMD EPYC).", "r²SCAN relaxation of the superlattice (120 atoms): 760 s on 16 vCPUs (Intel Xeon)."]}